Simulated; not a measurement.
{"formula": "La2CoMnO6", "space_group": "P2_1/c", "property": "phonon spectrum", "method": {"name": "harmonic phonons by finite displacements in r²SCAN+U", "program": "The DFT code for the forces and phonopy 4.13 for the interpolation, with our own scripts for the force constants and sums", "known_error": "In our tests of r²SCAN on magnetic insulators, mostly with a U, the highest optical frequency at Γ, without any longitudinal shift, was typically 1% from the measured one and at worst 35% (17 crystals), and the entropy, which lacks the spins' part, up to 22% too low (4)."}, "notes": ["The force constants are from frozen waves at 8 distinct wavevectors, on a superlattice that is at least 11 Å across.", "The LO–TO splitting is from Born charges and ε∞ found by perturbation theory with PBEsol+U, on the crystal as relaxed in PBEsol+U, with a U of 3.32 eV on Co and 3.9 eV on Mn, so the longitudinal modes and the highest frequency are less sure than the rest.", "The sums over the modes are given whether or not the crystal survives to each temperature, and leave out anharmonicity, thermal expansion and the spins' part.", "An instability between the calculated wavevectors could be missed, as could a weak one to a uniform strain.", "The Debye temperature is that of a Debye spectrum with the same mean frequency, and can lie far from the usual one, which rests on the sound waves.", "The dispersion's lines are in the reciprocal axes of the conventional cell, and run from Γ up to the wave that doubles the primitive cell. A point with * is interpolated, which is least sure for the lowest branches, and can make a real mode imaginary. At ζ = 0 the longitudinal modes have their shift for that direction.", "Wavevectors q are in the reciprocal axes of the conventional cell.", "The remaining notes are on the crystal's structure and ground state.", "In our tests on oxides, the gap in r²SCAN with a U missed measured ones by 0.5 eV on average, and was about as often too wide as too narrow.", "r²SCAN+U can choose the wrong magnetic order, or give one to a crystal that really has none."], "values": {"has_imaginary_modes": false, "highest_frequency_cm-1": 658, "optical_frequencies_at_gamma_cm-1": [76, 82, 97, 124, 128, 128, 133, 137, 139, 155, 159, 161, 166, 172, 173, 174, 176, 210, 233, 243, 255, 263, 270, 271, 276, 276, 291, 292, 301, 316, 331, 340, 357, 379, 380, 402, 406, 408, 415, 418, 428, 429, 438, 480, 482, 484, 487, 498, 537, 544, 551, 552, 564, 566, 584, 618, 629], "frequencies_at_zone_boundary_cm-1": {"q = (0, 0, 1/2)": [60, 60, 67, 67, 113, 113, 116, 116, 128, 128, 134, 134, 149, 149, 169, 169, 177, 177, 188, 188, 211, 211, 254, 254, 268, 268, 277, 277, 284, 284, 303, 303, 320, 320, 347, 347, 380, 380, 403, 403, 416, 416, 435, 435, 461, 461, 467, 467, 489, 489, 522, 522, 541, 541, 560, 560, 621, 621, 634, 634], "q = (1/2, 1/2, 1/2)": [74, 74, 80, 80, 96, 96, 118, 118, 120, 120, 134, 134, 171, 171, 178, 178, 205, 205, 214, 214, 240, 240, 250, 250, 260, 260, 271, 271, 282, 282, 314, 314, 331, 331, 348, 348, 361, 361, 379, 379, 421, 421, 429, 429, 474, 474, 488, 488, 497, 497, 544, 544, 548, 548, 567, 567, 587, 587, 615, 615], "q = (1/2, 1/2, 0)": [78, 78, 83, 83, 98, 98, 109, 109, 127, 127, 133, 133, 184, 184, 194, 194, 213, 213, 215, 215, 222, 222, 234, 234, 259, 259, 260, 260, 282, 282, 319, 319, 333, 333, 353, 353, 357, 357, 394, 394, 413, 413, 422, 422, 475, 475, 483, 483, 504, 504, 521, 521, 548, 548, 562, 562, 614, 614, 620, 620], "q = (0, 1/2, 0)": [78, 78, 87, 87, 105, 105, 116, 116, 125, 125, 131, 131, 171, 171, 193, 193, 203, 203, 206, 206, 215, 215, 246, 246, 261, 261, 270, 270, 282, 282, 310, 310, 328, 328, 346, 346, 388, 388, 404, 404, 409, 409, 423, 423, 462, 462, 475, 475, 489, 489, 508, 508, 544, 544, 551, 551, 625, 625, 641, 641], "q = (1/2, 0, 1/2)": [81, 81, 84, 84, 98, 98, 113, 113, 129, 129, 131, 131, 171, 171, 179, 179, 187, 187, 199, 199, 222, 222, 228, 228, 263, 263, 265, 265, 284, 284, 293, 293, 315, 315, 362, 362, 377, 377, 403, 403, 404, 404, 415, 415, 474, 474, 482, 482, 496, 496, 523, 523, 532, 532, 551, 551, 632, 632, 643, 643], "q = (1/2, 0, 0)": [86, 87, 92, 93, 99, 100, 111, 115, 118, 119, 122, 126, 172, 176, 178, 182, 183, 201, 202, 204, 221, 224, 232, 239, 246, 250, 259, 265, 273, 279, 293, 299, 323, 334, 347, 363, 369, 371, 403, 405, 406, 409, 411, 418, 469, 477, 481, 484, 492, 500, 513, 514, 529, 534, 537, 541, 636, 637, 655, 658], "q = (0, 1/2, 1/2)": [87, 87, 91, 91, 98, 98, 105, 105, 124, 124, 129, 129, 183, 183, 188, 188, 203, 203, 203, 203, 232, 232, 246, 246, 256, 256, 258, 258, 292, 292, 302, 302, 327, 327, 352, 352, 379, 379, 406, 406, 409, 409, 425, 425, 471, 471, 475, 475, 480, 480, 495, 495, 536, 536, 545, 545, 630, 630, 656, 656]}, "dispersion_cm-1": {"(ζ, 0, 0)": {"ζ = 0": [0, 0, 0, 76, 82, 97, 124, 128, 128, 133, 137, 139, 155, 159, 162, 172, 173, 174, 176, 194, 210, 233, 243, 255, 263, 271, 275, 276, 291, 292, 301, 307, 320, 333, 340, 357, 379, 380, 402, 406, 411, 415, 429, 429, 438, 469, 480, 482, 484, 487, 498, 537, 544, 551, 556, 566, 584, 618, 626, 629], "ζ = 1/4*": [58, 71, 80, 84, 97, 107, 121, 124, 125, 129, 131, 139, 156, 163, 167, 177, 179, 182, 185, 202, 216, 218, 236, 239, 260, 262, 268, 281, 283, 293, 294, 309, 316, 324, 358, 359, 361, 385, 402, 404, 407, 417, 420, 422, 462, 473, 481, 484, 491, 499, 503, 533, 537, 542, 543, 545, 623, 632, 634, 648], "ζ = 1/2": [86, 87, 92, 93, 99, 100, 111, 115, 118, 119, 122, 126, 172, 176, 178, 182, 183, 201, 202, 204, 221, 224, 232, 239, 246, 250, 259, 265, 273, 279, 293, 299, 323, 334, 347, 363, 369, 371, 403, 405, 406, 409, 411, 418, 469, 477, 481, 484, 492, 500, 513, 514, 529, 534, 537, 541, 636, 637, 655, 658]}, "(0, ζ, 0)": {"ζ = 0": [0, 0, 0, 76, 82, 97, 124, 128, 131, 133, 137, 139, 155, 161, 166, 172, 173, 174, 176, 192, 212, 233, 243, 255, 270, 271, 276, 276, 287, 292, 301, 314, 316, 331, 340, 358, 379, 380, 406, 408, 415, 417, 426, 429, 429, 446, 480, 484, 485, 487, 498, 537, 551, 552, 564, 566, 584, 617, 618, 629], "ζ = 1/4*": [48, 50, 65, 84, 101, 103, 114, 125, 129, 132, 135, 138, 161, 173, 175, 179, 181, 183, 194, 201, 212, 226, 239, 259, 262, 267, 273, 274, 285, 288, 307, 310, 322, 330, 347, 354, 366, 394, 405, 410, 412, 418, 419, 431, 437, 453, 477, 481, 490, 492, 494, 523, 547, 550, 555, 558, 610, 620, 625, 639], "ζ = 1/2": [78, 78, 87, 87, 105, 105, 116, 116, 125, 125, 131, 131, 171, 171, 193, 193, 203, 203, 206, 206, 215, 215, 246, 246, 261, 261, 270, 270, 282, 282, 310, 310, 328, 328, 346, 346, 388, 388, 404, 404, 409, 409, 423, 423, 462, 462, 475, 475, 489, 489, 508, 508, 544, 544, 551, 551, 625, 625, 641, 641]}, "(0, 0, ζ)": {"ζ = 0": [0, 0, 0, 76, 82, 97, 124, 128, 128, 133, 137, 139, 155, 159, 166, 172, 173, 174, 176, 192, 210, 233, 244, 255, 263, 271, 275, 276, 291, 292, 301, 306, 322, 333, 340, 357, 379, 382, 402, 406, 415, 417, 428, 429, 438, 452, 480, 482, 484, 487, 498, 537, 544, 551, 564, 566, 584, 618, 620, 629], "ζ = 1/4*": [36, 36, 63, 76, 85, 96, 124, 128, 128, 130, 134, 137, 156, 161, 162, 167, 172, 173, 180, 198, 216, 218, 251, 253, 265, 268, 273, 279, 282, 300, 300, 307, 312, 329, 346, 350, 376, 385, 397, 411, 412, 419, 431, 437, 438, 456, 475, 478, 487, 494, 499, 538, 541, 544, 559, 563, 605, 622, 624, 634], "ζ = 1/2": [60, 60, 67, 67, 113, 113, 116, 116, 128, 128, 134, 134, 149, 149, 169, 169, 177, 177, 188, 188, 211, 211, 254, 254, 268, 268, 277, 277, 284, 284, 303, 303, 320, 320, 347, 347, 380, 380, 403, 403, 416, 416, 435, 435, 461, 461, 467, 467, 489, 489, 522, 522, 541, 541, 560, 560, 621, 621, 634, 634]}}, "density_of_states": {"bin_width_cm-1": 40, "percent_of_modes": [0, 3, 10, 7, 10, 8, 8, 8, 6, 5, 8, 5, 7, 7, 1, 5, 1]}, "mean_frequency_cm-1": 318, "mean_frequency_by_element_cm-1": {"La": 128, "Co": 234, "Mn": 345, "O": 391}, "debye_temperature_of_the_mean_frequency_K": 611, "widest_gap_cm-1": 17, "branch_groups": [{"branches": 12, "range_cm-1": [0, 140], "kinetic_energy_percent": {"La": 82, "O": 11}}, {"branches": 44, "range_cm-1": [148, 567], "kinetic_energy_percent": {"O": 70, "Co": 12, "Mn": 12}}, {"branches": 4, "range_cm-1": [584, 658], "kinetic_energy_percent": {"O": 92}}], "zero_point_energy_meV_per_atom": 59.2, "vibrational_free_energy_meV_per_atom": {"50 K": 59, "100 K": 57, "200 K": 47, "298 K": 30, "600 K": -63, "1000 K": -242}, "vibrational_entropy_J_per_K_mol_atoms": {"50 K": 1.4, "100 K": 5.2, "200 K": 13.8, "298 K": 21.1, "600 K": 36.6, "1000 K": 48.8}, "isochoric_heat_capacity_J_per_K_mol_atoms": {"50 K": 3.2, "100 K": 8.6, "200 K": 16.3, "298 K": 20.0, "600 K": 23.5, "1000 K": 24.4}, "isochoric_specific_heat_at_298_K_J_per_g_K": 0.411, "mean_on_site_force_constant_N_per_m": {"La": 170, "Co": 210, "Mn": 447, "O": 164}, "rms_displacement_along_one_axis_at_298_K_Å": {"La": 0.072, "Co": 0.062, "Mn": 0.055, "O": 0.084}, "rms_displacement_along_one_axis_at_0_K_Å": {"La": 0.033, "Co": 0.037, "Mn": 0.034, "O": 0.058}, "rms_displacement_by_axis_at_298_K_Å": {"La": {"a": 0.071, "b": 0.074, "c": 0.07}, "Co": {"a": 0.062, "b": 0.063, "c": 0.061}, "Mn": {"a": 0.054, "b": 0.056, "c": 0.054}, "O": {"a": 0.081, "b": 0.087, "c": 0.082}}}, "measured": ["Measured: highest zone-centre phonon 646 cm⁻¹ (polycrystal, 300 K, Raman)."], "structure": {"cell": {"a": 5.521, "b": 5.518, "c": 9.559, "beta": 125.54}, "sites": [["La", "4e", 0.2443, 0.0294, 0.7502], ["Co", "2a", 0, 0, 0], ["Mn", "2d", 0.5, 0, 0.5], ["O", "4e", 0.1948, 0.2133, 0.4629], ["O", "4e", 0.2508, 0.7299, 0.4617], ["O", "4e", 0.3298, 0.0107, 0.2595]], "relaxed_in": "r²SCAN+U (U = 2.3 eV on Co and 1.7 eV on Mn)", "starting_structure": "a calculated one from the Materials Project"}, "ground_state": {"method": "r²SCAN+U", "program": "dft", "energy_above_hull_meV_per_atom": 0, "magnetic_order": "ferromagnetic"}, "notes_on_the_results": {"notes": ["The optical frequencies at Γ are without the shift of the longitudinal modes, which takes none above the highest.", "The zone's boundary is listed only where a wave doubles the cell. The softest mode there has 74% of its kinetic energy on La and 16% on O, and moves the atoms mostly along b.", "The forces are those of its calculated ferromagnetic order at 0 K."]}, "run_times": {"this_property": ["r²SCAN+U single point, 145 runs (spin-polarised): from 31 s (20 atoms, 128 k-points) to 4.7 min (40 atoms, 64 k-points) on 16 vCPUs (AMD EPYC), summing to 6.0 h.", "PBEsol+U single point, 4 runs (20 atoms, spin-polarised): from 10 s (24 k-points, light settings) to 23 s (36 k-points) on 4 vCPUs (AMD EPYC), summing to 70 s.", "PBEsol+U single point (20 atoms, 200 k-points, spin-polarised): 27 s on 16 vCPUs (AMD EPYC).", "PBEsol+U search for the lowest filling of the orbitals, 2 runs (20 atoms, 12 k-points, spin-polarised, light settings): 12 to 94 s each on 4 vCPUs (AMD EPYC).", "PBEsol+U relaxation (20 atoms, 36 k-points, spin-polarised, 6 steps): 17 s on 16 vCPUs (AMD EPYC).", "PBEsol+U single point with band energies, 2 runs (20 atoms, 200 k-points, spin-polarised): 29 s (bands at 93 k-points) and 29 s (bands at 59 k-points) on 16 vCPUs (AMD EPYC).", "PBEsol+U DFPT permittivity and Born charges with their ground state (20 atoms, 96 k-points, 800-point k-mesh for the field's response in a reduced basis, spin-polarised): 13 min on 32 vCPUs (AMD EPYC).", "phonopy, phonon spectrum and thermal properties from given force constants (20 atoms): 6 s on 4 vCPUs (AMD EPYC).", "phonopy, phonon density of states from given force constants (20 atoms): 3 s on 4 vCPUs (AMD EPYC).", "phonopy, phonon dispersion from given force constants (20 atoms): 2 s on 4 vCPUs (AMD EPYC).", "Together these used 103 vCPU-hours."]}}